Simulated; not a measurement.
{"formula": "ZnTa2O6", "space_group": "P4_2/mnm", "property": "core-level shift in X-ray photoemission", "of": {"line": "O 1s", "reference": "IrO₂, in space group 136"}, "method": {"name": "r²SCAN without spin–orbit coupling, with a core electron taken out of one atom in a supercell of 72 atoms, and the valence electrons relaxed (ΔSCF). Our own script subtracts the reference crystal's result", "program": "VASP 6.6.1, with our DFT code and pydefect 0.10.1 for a charged supercell's images", "known_error": "In our tests on 16 lines of oxides with a gap, 11 shifts were 0.4 to 1.5 eV above the measured ones, by 1.1 on average, and the others, which were Ti's and those of the narrow-gap Bi₂O₂Se, were up to 0.8 below them."}, "notes": ["The hole leaves the supercell charged. The screening part includes a correction of +0.43 eV for its periodic images, with the electrons' permittivity of 5.0 to 5.3 that our DFT code gives in r²SCAN.", "Counted from the valence band's top, as the known error's measurements of such crystals are too, a shift tells as much of that top as of the atom's charge. Counted from the Fermi level, as most spectra are, the line would lie higher by up to that top's real distance from the conduction band. The top is r²SCAN's, whose error differs between kinds of state, so a small shift between two crystals with unlike tops may be the functional's.", "The sites of O are numbered as the structure lists them, and a value without a site is the mean over its atoms.", "A positive shift is a higher binding energy than the reference's. The initial-state part is from the level's depth in the ground state, and the screening part is positive where the hole is screened less well than in the reference. Satellites, vibrations and surfaces are left out.", "The level's depth is from the crystal's own cell, and the screening part from two runs of the supercell with the same settings, with the hole and without. There the hole's atom is a species of its own, and the others may have softer PAW files.", "The reference was calculated at its measured structure.", "The remaining notes are on the crystal's structure and ground state.", "In a wide-gap oxide of Ti, V, Nb, Ta, Mo or W, the gap in r²SCAN is typically 0 to 15% below the measured edge of absorption, by our tests."], "structure": {"cell": {"a": 4.739, "c": 9.189}, "sites": [["Zn", "2a", 0, 0, 0], ["Ta", "4e", 0, 0, 0.332], ["O", "4f", 0.3109, 0.3109, 0], ["O", "8j", 0.2957, 0.2957, 0.323]], "relaxed_in": "r²SCAN", "starting_structure": "a calculated one from the Materials Cloud three-dimensional crystals database, as copied in the data set Massive Atomic Diversity"}, "values": {"binding_energy_from_the_valence_band_top_eV": 528.27, "binding_energy_shift_eV": -1.73, "initial_state_part_eV": -3.13, "screening_part_eV": 1.4, "binding_energy_from_the_valence_band_top_by_site_eV": {"O1": 528.34, "O2": 528.23}, "binding_energy_shift_by_site_eV": {"O1": -1.66, "O2": -1.77}, "initial_state_part_by_site_eV": {"O1": -3.03, "O2": -3.18}, "screening_part_by_site_eV": {"O1": 1.37, "O2": 1.41}, "counted_from": "the valence band's top", "reference_counted_from": "the Fermi level"}, "ground_state": {"method": "r²SCAN", "program": "our DFT code", "energy_above_hull_meV_per_atom": 7, "magnetic_order": "none"}, "notes_on_the_results": {"notes": ["The remaining notes are on the crystal's structure and ground state.", "The crystal lies 7 meV per atom above another structure of this formula, a measured one (COD 2002311) in space group Pbcn."]}, "run_times": {"this_property": ["Our DFT code, r²SCAN DFPT permittivity and Born charges with their ground state (18 atoms, 75 k-points, 144-point k-mesh for the field's response in a reduced basis): 33 s on 16 vCPUs (AMD EPYC).", "pydefect, image-charge correction: 2 s on 4 vCPUs (Intel Xeon).", "Its runs, timed or not, include those on its reference."]}}